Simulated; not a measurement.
{"film": "amorphous In–Ga–Zn oxide (In:Ga:Zn = 2:3:1)", "defect": "an added water molecule", "series": "Water molecules in amorphous In–Ga–Zn oxide (In:Ga:Zn = 2:3:1), from site to site", "method": "Plane-wave PAW DFT in our DFT code, at the one k-point (¼, ¼, ¼) and at the film's own fixed lattice. r²SCAN found the structures, with the middle of a smooth cutoff at 330 eV in the searches and then at 540 eV. HSE06, DD-PBE0 and HISS are single points at those structures, at 510 eV. DD-PBE0 has 1/ε∞ = 0.282 of exact exchange, by the film's calculated ε∞, and HISS is a double range-separated hybrid. An even number of electrons was relaxed without spin, and then tested for a lower magnetic state in r²SCAN, but not in the hybrids. \"HSE06, relaxed\" is no single point, but has each structure converged again in HSE06. At each charge DFT relaxed starting structures about the site. Where a first round of those gave a form of the wanted sort, with an even number of electrons, a learned potential proposed more. The lowest form of that sort was taken, which needn't be the lowest in the cell. Where hops were searched, it then settled, step by step, into any lower minimum that it reaches with its charge kept, either over less than 0.2 eV or, if that minimum is no hop away, by a way no higher than its lowest hop. The film wasn't annealed about it. Only the neutral molecule was searched, whole or split into two hydroxyls. For those, each H in turn was also tried on every O within 6 Å of the chosen one, so they needn't be neighbours. The first starts lay within about 3.5 Å of the chosen O, and were followed wherever they relaxed to. No dispersion correction was added, which would lower a molecule's energy in the film. Its turning and rattling are treated as harmonic vibrations, which is crude in a wide void. A formation energy counts from the free molecule at rest. The edges are from a 2×2×2 mesh through Γ. Electrons that spread over more than a quarter of the atoms are the band's, and give no value. Atoms' charges and spins, lengths and harmonic wavenumbers are r²SCAN's, the last with all but the defect's own atoms held. A free energy adds the ideal gases, those atoms' modes and an O₂'s spin states, less the chosen O's three modes for each O of the film that those atoms include or replace, and no other change in the film's vibrations or edges. To see whether the glass itself had relaxed, each of r²SCAN's forms was undone and relaxed, which can miss a gain. A form one hop away wasn't, and may include one. It's the end of a hop that was recorded, and others may end lower. In, Ga and Zn count as bonded to O, F or N within 2.65, 2.35 and 2.5 Å, and to Cl within 0.35 more. Two anions are bonded within 2.1 Å, or 2.3 with Cl. A metal's count of O leaves out an added O₂. Its bond to O is broken or made if it passes that length by 0.15 Å on both sides. Coordinates are in Å from the middle of the defect's anions, or from the O that has most of a lone hole, as are a form's distances to the chosen site and to other forms. The film's change leaves out any atom that is added or taken out, with its bonds.", "film's_making": "The film is modelled by 8 cubic, periodic and stoichiometric cells of 174 atoms, with no surface and no hydrogen of their own. A learned potential cooled each from a melt, at 10 K/ps from 1,900 to 700 K, at no pressure. r²SCAN relaxed the cells to zero pressure, though a cube keeps a shear stress of about 1 GPa, and aged them: it put a vacancy (neutral, and +2) or a proton at each O, or a hydride beside each metal atom, relaxed, undid that and relaxed again, and kept any form that was over 0.04 eV lower with no O–O or metal–metal bond. A wider search can still find lower ones. A sputtered or ALD film isn't made so, and its structure may differ.", "known_errors": "At 30 sites of ten such defects in three compositions, r²SCAN's search was repeated with up to twice the starts and other random shakes. Of their 55 forms, 51 kept their energy within 0.05 eV. The other four differed by 0.3 to 0.5 eV (20 to 35% of r²SCAN's mean gap), two each way, so a search can miss a lower form. In cells four times as large, relaxed again in r²SCAN at the lower cutoff and with no new search, 55 formation energies moved by 0.13 eV, and 39 levels by 0.12 (root mean squares; both about 9% of that gap). Those of charged added O, of two holes and of two trapped electrons moved by up to 0.5. At the same structures, 16 r²SCAN levels differed in VASP by 0.04 eV, and 47 formation energies by 0.08 (root mean squares; 3 and 6% of that gap).", "lab_check": "No energy or level of this defect in an amorphous film was compared with a measurement, so those and their trends with composition are unchecked. In crystals, the enthalpies of making Zn(OH)₂, GaOOH and In(OH)₃ from their metals' oxides and water vapour were compared with measured ones, at 298 K and with r²SCAN's harmonic modes. HSE06's were 20% off (0.14 eV for each H₂O; a root mean square), within our bar of 0.2 eV, DD-PBE0's 19%, HISS's 18% and r²SCAN's 6%. HSE06's changes between metals were off by 97% of the measured changes (0.2 eV), which misses our bar of 50%, mostly as it binds GaOOH's water too weakly. The other hybrids' were about as far off, and r²SCAN's by 25%.", "cell": {"atoms": "In24 Ga36 Zn12 O102", "side_Å": 12.95, "film's_density_g/cm³": 5.81}, "site": "cell 3, site 113, an O that was chosen beside its cell's widest void", "cell's_gap_eV": {"r²SCAN": 1.6, "HSE06": 2.73, "DD-PBE0": 3.75, "HISS": 3.66, "HSE06, relaxed": 2.84}, "charges": [{"charge": "0", "starting_structures": "177", "it_is": "two hydroxyls", "its_anions": [{"atom": "O", "its_metals_(and_how_many_O_each_has)": "Zn at 2.03 Å (4 O), In at 2.17 Å (5 O), In at 2.49 Å (6 O)", "Bader_charge_e": -1.26}, {"atom": "O", "its_metals_(and_how_many_O_each_has)": "Zn at 2.00 Å (5 O), In at 2.18 Å (5 O), In at 2.29 Å (5 O)", "Bader_charge_e": -1.26}], "hydrogen": [{"nearest_O_Å": 0.989, "next_O_Å": 1.85, "between_those_O_Å": 2.84, "nearest_O's_metals": "Zn at 2.03 Å (4 O), In at 2.17 Å (5 O), In at 2.49 Å (6 O)", "other_H_Å": 4.834, "Bader_charge_e": 0.61}, {"nearest_O_Å": 0.984, "next_O_Å": 1.84, "between_those_O_Å": 2.82, "nearest_O's_metals": "Zn at 2.00 Å (5 O), In at 2.18 Å (5 O), In at 2.29 Å (5 O)", "other_H_Å": 4.834, "Bader_charge_e": 0.61}], "from_the_chosen_site_Å": 4.2, "film's_change": {"furthest_move": "O by 1.36 Å", "move_over_0.5_Å": "1 O, 1 Zn and 1 In", "bonds_broken": "2 Zn–O", "bonds_made": "1 Zn–O"}, "its_own_atoms'_wavenumbers_cm⁻¹": [3366, 3285, 1106, 1026, 960, 916, 498, 414, 361, 344, 314, 254], "formation_energy_eV": {"r²SCAN": -1.28, "HSE06": -1.08, "DD-PBE0": -1.16, "HISS": -1.42, "HSE06, relaxed": -1.04}, "to_add_for_a_free_energy_eV": {"against": "0.01 bar of H₂O", "100 °C": 0.88}, "lowest_form_of_the_other_sort": {"it_is": "a whole molecule", "its_anions": [{"atom": "O", "its_metals_(and_how_many_O_each_has)": "Ga at 2.13 Å (5 O)", "Bader_charge_e": -1.3}], "hydrogen": [{"nearest_O_Å": 1.011, "next_O_Å": 1.57, "between_those_O_Å": 2.57, "nearest_O's_metals": "Ga at 2.13 Å (5 O)", "other_H_Å": 1.64, "Bader_charge_e": 0.64}, {"nearest_O_Å": 0.985, "next_O_Å": 1.75, "between_those_O_Å": 2.71, "nearest_O's_metals": "Ga at 2.13 Å (5 O)", "other_H_Å": 1.64, "Bader_charge_e": 0.63}], "from_the_chosen_site_Å": 2.59, "film's_change": {"furthest_move": "O by 0.25 Å"}, "its_own_atoms'_wavenumbers_cm⁻¹": [3300, 2782, 1646, 1000, 859, 724, 354, 277, 153], "formation_energy_eV": {"r²SCAN": -0.67, "HSE06": -0.35, "DD-PBE0": -0.38, "HISS": -0.44, "HSE06, relaxed": -0.33}, "to_add_for_a_free_energy_eV": {"against": "0.01 bar of H₂O", "100 °C": 0.83}}}], "two_hydroxyls_over_the_whole_molecule_eV": {"r²SCAN": -0.61, "HSE06": -0.73, "DD-PBE0": -0.79, "HISS": -0.99, "HSE06, relaxed": -0.72}, "note_on_the_runs": "A run of rough relaxations has up to four, with the time of all and the steps of the longest.", "run_times": ["rough r²SCAN relaxations of a search, in our DFT code, 48 runs (174 to 177 atoms): 80 to 2,525 s each on 4 vCPUs (AMD EPYC, Intel Xeon).", "relaxations with a learned potential, and not DFT (177 atoms): 6 s on one shared H100.", "r²SCAN relaxation and single point, in our DFT code, 3 runs (174 to 177 atoms): 216 to 365 s each on 8 vCPUs (AMD EPYC, Intel Xeon).", "single points in HSE06, DD-PBE0, HISS, with the search for lower states, in our DFT code, 3 runs (174 to 177 atoms): 40 to 43 s each on one H100.", "HSE06 relaxation and single point, in our DFT code, 3 runs (174 to 177 atoms): 24 to 25 s each on one H100.", "r²SCAN force constants by finite differences, in our DFT code, 3 runs (174 to 177 atoms): 332 to 741 s each on 8 vCPUs (AMD EPYC, Intel Xeon).", "the molecule H₂O in each method, with its modes, in our DFT code (3 atoms): 160 s on 8 vCPUs (AMD EPYC).", "rough r²SCAN relaxations of a search, in our DFT code (174 atoms): 38 s on 8 vCPUs (AMD EPYC).", "single points in r²SCAN, HSE06, DD-PBE0, HISS, with the search for lower states, in our DFT code (174 atoms): 139 s on one H100.", "single points in HSE06, with the search for lower states, in our DFT code (174 atoms): 41 s on one H100."]}